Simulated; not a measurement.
{"formula": "PdAg6Au5", "space_group": "Immm", "property": "plasma frequency and Fermi velocity", "method": {"name": "r²SCAN", "program": "The DFT code and BoltzTraP2 26.3.1", "known_error": "In our tests on 28 metals, its plasma frequencies missed the measured ones by 13% in the median and were mostly too high, most of all in the magnets Fe and FeSn, at 1.7 and 2.6 times the measured."}, "notes": ["BoltzTraP2 interpolated the bands from 3449 irreducible k-points. The sums over the Fermi surface are at 300 K, without spin–orbit coupling. The plasma frequency is Drude's, unscreened. All electrons are taken to have one mean free path λ, which isn't calculated. Correlations that make electrons heavier are left out."], "structure": {"cell": {"a": 4.061, "b": 8.308, "c": 12.166}, "sites": [["Pd", "2a", 0, 0, 0], ["Ag", "4h", 0, 0.2533, 0.5], ["Ag", "8l", 0, 0.2481, 0.1657], ["Au", "2d", 0.5, 0, 0.5], ["Au", "4i", 0, 0, 0.3333], ["Au", "4j", 0.5, 0, 0.1647]], "relaxed_in": "r²SCAN", "starting_structure": "a calculated one from the Alexandria database"}, "values": {"plasma_frequency_eV": 6.99, "rms_fermi_velocity_1e5_m_per_s": 11.7, "resistivity_times_mean_free_path_1e-16_ohm_m2": 12.4, "lowest_plasma_frequency_eV": 6.79, "highest_plasma_frequency_eV": 7.32, "resistivity_times_mean_free_path_along_best_axis_1e-16_ohm_m2": 11.5, "resistivity_times_mean_free_path_along_worst_axis_1e-16_ohm_m2": 12.9}, "ground_state": {"method": "r²SCAN", "program": "dft", "energy_above_hull_meV_per_atom": 0, "magnetic_order": "none"}, "notes_on_the_results": {"notes": ["The plasma frequency is 7.32 eV along c, 6.84 along b and 6.79 along a, with a root mean square of 6.99. On their own k-mesh, these sums have 0.23 states per eV and atom at the Fermi level.", "The resistivity times λ is 11.5 × 10⁻¹⁶ Ω m² along c, 12.8 along b and 12.9 along a, with a harmonic mean of 12.4."]}, "run_times": {"this_property": ["r²SCAN single point with band energies, 14 runs (12 atoms, 288 k-points): from 12 s (bands at 76 k-points) to 53 s (bands at 690 k-points) on 16 vCPUs (AMD EPYC), summing to 8.7 min.", "BoltzTraP2, band interpolation and Boltzmann transport, 4 runs (12 atoms, 7 bands): from 14 s (457 irreducible k-points) to 20 s (1,272 irreducible k-points) on 4 vCPUs (AMD EPYC), summing to 66 s.", "BoltzTraP2, band interpolation and Boltzmann transport (12 atoms, 7 bands, 3,449 irreducible k-points): 45 s on 32 vCPUs (AMD EPYC).", "Together these used 2.8 vCPU-hours."]}}